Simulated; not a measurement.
{"formula": "YbSe4Br6", "space_group": "P-1", "property": "plasma frequency and Fermi velocity", "method": {"name": "r²SCAN+rVV10", "program": "The DFT code and BoltzTraP2 26.3.1", "known_error": "In our tests on 28 metals, its plasma frequencies missed the measured ones by 13% in the median and were mostly too high, most of all in the magnets Fe and FeSn, at 1.7 and 2.6 times the measured."}, "notes": ["BoltzTraP2 interpolated the bands from 2642 irreducible k-points. The sums over the Fermi surface are at 300 K, without spin–orbit coupling. The plasma frequency is Drude's, unscreened. All electrons are taken to have one mean free path λ, which isn't calculated. Correlations that make electrons heavier are left out.", "These are the figures of the magnetic order that is given, and can change much with that order.", "The remaining notes are on the crystal's structure and ground state.", "r²SCAN binds trivalent Yb too weakly, by about 0.6 eV for each Yb atom beyond its usual error, and divalent YbCl₂ by 0.4, in our tests against measurement. It also puts Yb's filled 4f levels too high, which narrows the gap of a compound of divalent Yb or closes it.", "r²SCAN+rVV10 can give a metal moments that are too large, or that the real one lacks, and can choose the wrong order."], "caution": "The crystal's structure or ground state is in some doubt; see the notes after the results.", "values": {"plasma_frequency_eV": 0.53, "rms_fermi_velocity_1e5_m_per_s": 0.84, "resistivity_times_mean_free_path_1e-16_ohm_m2": 168, "lowest_plasma_frequency_eV": 0.25, "highest_plasma_frequency_eV": 0.79, "resistivity_times_mean_free_path_along_best_axis_1e-16_ohm_m2": 82.8, "resistivity_times_mean_free_path_along_worst_axis_1e-16_ohm_m2": 503, "spin_polarisation_of_current_percent": 100}, "structure": {"cell": {"a": 6.921, "b": 7.005, "c": 8.433, "alpha": 82.32, "beta": 53.41, "gamma": 88.8}, "sites": [["Yb", "1a", 0, 0, 0], ["Se", "2i", 0.0708, 0.5353, 0.6536], ["Se", "2i", 0.2468, 0.6337, 0.308], ["Br", "2i", 0.158, 0.1246, 0.2087], ["Br", "2i", 0.2647, 0.681, 0.9252], ["Br", "2i", 0.3827, 0.2151, 0.6337]], "relaxed_in": "r²SCAN+rVV10", "starting_structure": "a calculated one from the Alexandria database"}, "ground_state": {"method": "r²SCAN+rVV10", "program": "dft", "energy_above_hull_meV_per_atom": 47, "magnetic_order": "ferrimagnetic", "kind_of_order_is_decided_in_this_method": false}, "notes_on_the_results": {"notes": ["The plasma frequency is 0.79 eV at 9° from [011], 0.41 at 15° from [1−10] and 0.25 at 22° from [11−1], with a root mean square of 0.53.", "The resistivity times λ is 82.8 × 10⁻¹⁶ Ω m² at 8° from [011], 261 at 17° from [1−10] and 503 at 18° from [11−1], with a harmonic mean of 168.", "The mean plasma frequency is 0.01 eV for the spin of the positive moments and 0.53 eV for the spin of the negative moments, which add in squares. In these sums the two spins have 0.00 and 0.46 states per eV and atom. With one relaxation time, the current's spin polarisation is 100%, in favour of the spin of the negative moments.", "The remaining notes are on the crystal's structure and ground state.", "The crystal's relaxation moved far from the starting structure.", "The magnetic order is undecided, since the lowest states are too close to rank with confidence.", "The ground state's Fermi level lies about 0.2 eV above a gap of about 0.4 eV, with 1 electron between them for every 11 atoms.", "With an open 4f shell on Yb, the crystal may really have a gap: in our tests r²SCAN left none in NaYbS₂, to which HSE06 gave 2.2 eV."]}, "run_times": {"this_property": ["r²SCAN+rVV10 single point with band energies, 12 runs (11 atoms, 336 k-points, spin-polarised): from 85 s (bands at 528 k-points) to 4.0 min (bands at 529 k-points) on 16 vCPUs, summing to 30 min.", "BoltzTraP2, band interpolation and Boltzmann transport, 4 runs (11 atoms, 4 bands): from 2 s (141 irreducible k-points) to 30 s (2,642 irreducible k-points) on 4 vCPUs (AMD EPYC), summing to 37 s.", "Together these used 7.9 vCPU-hours."]}}